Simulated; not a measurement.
{"formula": "Sr2Cu15Zn2", "space_group": "R-3m", "property": "orbital make-up of the electronic states", "method": {"name": "r²SCAN, with Löwdin's projections of the states", "program": "our DFT code", "known_error": "In our tests on 61 crystals, our DFT code and VASP agreed within 0.05 eV on a centre and 1 point on a share nine times in ten, but another choice of orbitals often changes a share by 10 to 60% of itself, and typically moves a centre by 0.1 eV, or by 0.3 for an early metal's d and 0.7 for a metal's p."}, "notes": ["Our DFT code projects the states on free atoms' orbitals, made orthogonal by Löwdin's method, and our own script averages over energy, so counts and shares are approximate.", "A shell's centre is the mean energy of the middle 80% of its filled states, over all its element's atoms, and its marks are the means around their 10% and 90% points. Its count includes its share of the bonds, so a formally empty shell has one too.", "In our tests against measurement (in arXiv:1505.05245 and arXiv:2007.11150), r²SCAN put the d states of Zn and Cd 1.6 to 3.2 eV too high.", "Energies are from the Fermi level, and states are counted down to −12 eV, or −17 for Zn 3d. A shell may have gaps between its marks, so its centre is a mean and needn't be a level. Weight in a distant band can pull a mark far out, and the centre too.", "Densities of states are of both spins, and are converged to about 5%, except beside narrow peaks and in dips. Those at the Fermi level are averaged over about 0.1 eV, so beside a steep edge they take in its tail.", "The empty d shell of Sr is projected on for the shares, and not for the counts.", "The d shell of Sr is wide enough to take in part of the neighbours' states, so its weight at the Fermi level can be too high."], "caution": "Some of these results are doubtful; see the notes after them.", "values": {"filled_shells": {"Cu 3d": {"electrons_per_atom": 9.8, "centre_eV": -3.12, "lower_mark_eV": -4.4, "upper_mark_eV": -2.1}, "Zn 3d": {"electrons_per_atom": 10.0, "centre_eV": -7.74, "lower_mark_eV": -8.0, "upper_mark_eV": -7.2}}, "states_at_the_fermi_level_per_eV_per_atom": 0.33, "mean_states_per_eV_per_atom_in_ranges_from_the_fermi_level": {"−1.5 to 0 eV": 0.33, "−0.3 to 0 eV": 0.3, "0 to 0.3 eV": 0.38, "0 to 1.5 eV": 0.38}, "shares_at_the_fermi_level_percent": {"Cu 3d": 22, "Sr 4d": 14, "the rest": 64}, "states_at_the_fermi_level_per_eV_per_atom_of_its_element": {"Sr 4d": 0.43, "Cu 3d": 0.092, "Zn 3d": 0.006}}, "structure": {"cell": {"a": 8.651, "c": 12.604}, "sites": [["Sr", "6c", 0, 0, 0.3483], ["Cu", "9d", 0.5, 0, 0.5], ["Cu", "18f", 0.2897, 0, 0], ["Cu", "18h", 0.1625, 0.8375, 0.1758], ["Zn", "6c", 0, 0, 0.0987]], "relaxed_in": "r²SCAN", "starting_structure": "a calculated one from the Alexandria database"}, "ground_state": {"method": "r²SCAN", "program": "our DFT code", "energy_above_hull_meV_per_atom": 28, "magnetic_order": "none"}, "notes_on_the_results": {"notes": ["Within 1.5 eV of the Fermi level the density of states, per eV and atom and averaged over about 0.1 eV, is highest (0.46) at +0.60 eV. Within 1.5 eV of the Fermi level it is lowest (0.26) at +1.45 eV.", "The rest of the states lies in shells that aren't named, such as most elements' outer s, or in no orbital, as between the atoms. At the Fermi level it is so large that the named shells are a poor description. Most metals' empty p shells aren't projected on, so their neighbours' counts and shares take in part of that weight."]}, "run_times": {"this_property": ["Our DFT code, r²SCAN single point with density of states, 2 runs (19 atoms, 6×6×6 k-mesh, 10×10×10 k-mesh for the density of states): 57 to 70 s each on 16 vCPUs (Intel Xeon).", "Of these, the runs added for the analysis of the shells (methods run: r²SCAN) used 19 vCPU-minutes.", "Of these, the runs added for the analysis of the Fermi level (methods run: r²SCAN) used 15 vCPU-minutes.", "A calculation may also rest on runs that weren't added for it."]}}